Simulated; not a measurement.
{"material": "amorphous Ge₁₃Ga₇Te₈₀", "nominal_atomic_percent": {"Ga": 7.0, "Ge": 13.0, "Te": 80.0}, "how_its_cells_were_made": "A learned potential (a NEP) cooled 6 melts of about 100 atoms (starting temperature 1200 K) at 0.7 K/ps, under 0.3 GPa, and another, PET-MAD, annealed them. VASP, in r²SCAN+rVV10 without spin, then relaxed each glass's atoms and volume at 0 K. The melts were cooled under a load, which was chosen to bring six trial glasses near their measured densities. So fast a quench leaves more disorder than a real glass has, and the composition may really crystallise or unmix.", "cell": "Number 6 of 6. One cell's values scatter about the glass's.", "atoms_in_the_cell": {"Ga": 8, "Ge": 13, "Te": 81}, "structure": {"method": "A learned potential's quench, last relaxed in r²SCAN+rVV10 by our DFT code.", "cubic_cell_side_angstrom": 15.324, "positions_angstrom": {"Ga": [[13.63, 12.79, 6.55], [14.08, 8.31, 0.95], [11.94, 7.03, 8.82], [9.91, 1.63, 13.84], [1.5, 9.44, 3.18], [2.63, 6.45, 4.86], [2.37, 1.09, 13.36], [1.7, 8.06, 12.1]], "Ge": [[8.0, 3.66, 10.67], [14.4, 12.9, 10.16], [8.39, 8.69, 1.99], [0.36, 0.13, 7.37], [1.83, 5.51, 8.35], [2.08, 2.0, 9.6], [7.92, 7.71, 10.79], [14.99, 9.44, 8.55], [6.13, 6.19, 2.78], [7.81, 7.56, 6.05], [6.04, 1.6, 14.0], [12.23, 14.18, 13.05], [5.1, 9.43, 12.99]], "Te": [[10.85, 1.48, 3.24], [11.75, 11.23, 5.62], [11.64, 7.45, 0.67], [0.92, 15.26, 1.61], [3.93, 10.98, 11.24], [14.75, 13.84, 12.53], [7.02, 0.98, 8.26], [10.37, 8.71, 10.23], [10.29, 5.58, 7.39], [1.88, 8.08, 9.31], [3.05, 0.06, 11.02], [7.86, 1.45, 12.12], [4.75, 10.67, 0.02], [6.71, 0.18, 4.23], [11.46, 5.05, 11.99], [11.29, 7.96, 12.92], [3.78, 13.99, 5.53], [8.43, 10.1, 7.01], [1.33, 12.03, 2.89], [7.09, 6.82, 0.49], [4.01, 7.1, 12.86], [14.62, 1.53, 5.06], [3.91, 5.31, 6.79], [2.85, 8.94, 5.31], [2.62, 8.29, 1.0], [6.32, 8.57, 3.84], [15.06, 6.53, 12.92], [10.66, 12.3, 12.06], [4.07, 12.16, 3.44], [12.16, 2.88, 5.32], [1.62, 10.61, 12.72], [13.57, 5.61, 10.33], [12.67, 14.1, 8.6], [2.61, 4.38, 10.56], [3.95, 3.07, 4.1], [9.7, 15.18, 0.48], [14.32, 8.55, 3.6], [8.3, 13.87, 5.99], [0.23, 5.51, 4.48], [0.55, 6.47, 0.38], [13.48, 8.08, 7.01], [15.1, 4.37, 7.0], [7.68, 9.4, 12.78], [7.12, 2.41, 0.96], [10.39, 7.46, 4.95], [6.96, 13.5, 2.31], [6.13, 7.42, 8.97], [6.0, 3.38, 9.07], [7.46, 10.92, 0.59], [6.64, 13.2, 11.3], [14.26, 10.66, 15.14], [5.82, 14.23, 13.85], [0.61, 11.44, 7.04], [2.84, 14.44, 15.05], [1.55, 13.12, 9.2], [13.93, 14.2, 4.23], [9.78, 3.92, 15.08], [9.71, 5.18, 3.47], [12.26, 14.17, 0.31], [2.8, 1.44, 7.18], [12.48, 3.23, 0.36], [13.62, 10.42, 10.49], [9.38, 1.83, 7.11], [12.73, 5.24, 2.18], [11.81, 1.23, 12.15], [0.02, 2.14, 13.61], [9.13, 13.77, 10.25], [0.56, 2.6, 0.94], [12.94, 11.09, 3.1], [4.64, 1.28, 2.1], [3.58, 5.43, 2.52], [5.85, 10.21, 8.19], [10.35, 3.37, 9.42], [7.79, 11.65, 4.41], [7.2, 4.45, 4.43], [10.96, 14.34, 4.54], [4.01, 3.12, 13.63], [5.06, 13.16, 7.81], [11.54, 10.41, 14.62], [14.84, 1.82, 9.32], [7.85, 5.6, 12.32]]}}, "density": {"method": "The volume that VASP's r²SCAN+rVV10 gave after the learned potential's quench.", "known_error": "It was about 4% under the measured density in 32 chalcogenide glasses and films.", "g_per_cm3": 5.46}, "thermal_conductivity": {"method": "Calculated by the harmonic theory of Allen and Feldman, in r²SCAN+rVV10 without spin, by our plane-wave PAW DFT code. That relaxed the cell's atoms again at its volume, to 0.003 eV/Å, and found its force constants by perturbation theory, at 420 eV and Γ. They were interpolated to 4×4×4 wavevectors. The long-ranged forces of the Born charges are left out in this cell, where the filled and empty levels at that k-point, which may be a defect's, lie within 0.5 eV, and the levels there are smeared by 0.05 eV. A mode's diffusivity sums its couplings to the others by the heat flux, and we gave that sum's delta function a Gaussian's standard deviation of 0.27 meV, which is four spacings of the lower half of the modes. The modes have Bose–Einstein statistics, and the structure is frozen at every temperature. Anharmonicity, the long free paths of sound waves, any electrons' heat and a film's interfaces are left out.", "known_error": "It usually reads low, and it failed its check on changes. For about 35 chalcogenide glasses and films at room temperature, it gave a median of about 0.75 of the measured value, and 0.6 to 1.15 for eight in ten. Most bulk selenides read about 0.7, as did Ge₂Sb₂Te₅, the best-measured film, while one laboratory's films and two Te-rich glasses mostly read high. It followed the changes among bulk Ge–Ga–Se glasses, but among like tellurides it did worse than assuming none. Other temperatures are unchecked, and many such glasses soften or crystallise below 600 K.", "at_300_k_w_per_m_k": 0.123, "along_x_y_and_z_at_300_k_w_per_m_k": [0.125, 0.122, 0.121], "by_temperature_w_per_m_k": {"100 K": 0.117, "150 K": 0.12, "200 K": 0.122, "250 K": 0.122, "300 K": 0.123, "400 K": 0.123, "500 K": 0.123, "600 K": 0.123}}, "run_times": ["r²SCAN+rVV10 relaxation, perturbation theory and Allen–Feldman sums in our DFT code (102 atoms): 5,218 s on 16 vCPUs (AMD EPYC)."]}